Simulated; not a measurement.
{"formula": "EuOsRhSi2", "space_group": "I-4m2", "property": "relaxed structure and formation energy", "method": {"name": "r²SCAN", "program": "dft", "known_error": "On alloys and other crystals with few anions or none in our tests, it missed measured formation enthalpies by 0.05 eV per atom and volumes by 1.5% on average. Its competing phases and elements may have used any of our builds. Put on one zero, their energies agreed within 0.13 meV per atom in nine of ten, but about one magnetic run in fifty ended in another state."}, "notes": ["A learned potential took the relaxation's first steps, and DFT finished it. No distortion of lower symmetry was looked for, except any that an order of spins or orbitals brings, so the crystal may be unstable against one.", "The values with spin–orbit coupling rest on a further run, with no atom moved and the spins started along c. All the others leave it out.", "The hull is built from a list of measured and predicted phases of these elements, in the same method. Most of those were relaxed by a learned potential and then loosely by DFT, which in a few left the potential's cell as it was.", "In our tests the cohesive energies of 22 transition metals missed by 0.4 eV per atom on average, and a compound carries its elements' errors in proportion.", "The states at the Fermi level are averaged over about 0.1 eV.", "Our list of phases has no other structure of this formula, so none was compared.", "r²SCAN puts Eu's filled 4f levels too high, which narrows the gap of a compound of divalent Eu or closes it, and its volume can be 5% too small. It also binds trivalent Eu too weakly, by about 0.6 eV for each Eu atom beyond its usual error, in our test against measurement.", "r²SCAN can choose the wrong magnetic order in a metal."], "values": {"formation_energy_eV_per_atom": -0.876, "energy_above_hull_meV_per_atom": 0, "cohesive_energy_eV_per_atom": 5.89, "band_gap_eV": 0.0, "states_at_fermi_level_per_eV_per_atom": 0.62, "unenhanced_sommerfeld_coefficient_mJ_per_K2_per_mol_of_atoms": 1.47, "density_g_per_cm3": 9.64, "volume_Å3_per_atom": 17.28, "magnetic_order": "ferromagnetic", "kind_of_order_is_decided_in_this_method": true, "net_moment_μB_per_formula_unit": 6.84, "formation_energy_with_spin_orbit_eV_per_atom": -0.873, "band_gap_with_spin_orbit_eV": 0.0, "states_at_fermi_level_with_spin_orbit_per_eV_per_atom": 0.71, "dimensions_of_bonding": 3, "is_polar": false, "nearest_neighbours_Å": {"Os–Si": 2.38, "Rh–Si": 2.38, "Eu–Si": 3.23}, "neighbours": {"Eu": "8 Si at 3.23 Å, 4 Os at 3.25 Å and 4 Rh at 3.25 Å [2 more Si at 3.67 Å]", "Os": "4 Si at 2.38 Å, 4 Rh at 2.94 Å and 4 Eu at 3.25 Å", "Rh": "4 Si at 2.38 Å, 4 Os at 2.94 Å and 4 Eu at 3.25 Å", "Si": "2 Os at 2.38 Å, 2 Rh at 2.38 Å, 1 Si at 2.67 Å and 4 Eu at 3.23 Å [1 more Eu at 3.67 Å]"}, "lowest_mixture_of_other_formulas": [{"formula": "Eu2Os3RhSi4", "space_group": "P-4m2", "share_of_atoms": 0.5, "formation_energy_eV_per_atom": -0.755, "structure_is_by_analogy": true}, {"formula": "Eu2OsRh3Si4", "space_group": "P-4m2", "share_of_atoms": 0.5, "formation_energy_eV_per_atom": -0.971, "structure_is_by_analogy": true}], "energy_above_that_mixture_meV_per_atom": -13}, "structure": {"cell": {"a": 4.153, "c": 10.015}, "sites": [["Eu", "2a", 0, 0, 0], ["Os", "2c", 0, 0.5, 0.25], ["Rh", "2d", 0, 0.5, 0.75], ["Si", "4e", 0, 0, 0.3666]], "relaxed_in": "r²SCAN", "before_relaxation": {"source": "a guess, made by putting other elements into another crystal's structure, and relaxing or resizing it with learned potentials", "space_group": "I-4m2", "cell": {"a": 4.153, "c": 10.005}, "sites": [["Eu", "2a", 0, 0, 0], ["Os", "2c", 0, 0.5, 0.25], ["Rh", "2d", 0, 0.5, 0.75], ["Si", "4e", 0, 0, 0.367]]}}, "notes_on_the_results": {"notes": ["The formation energy is relative to distorted bcc Eu (antiferromagnetic in r²SCAN), hcp Os, fcc Rh and diamond Si.", "The relaxed crystal is itself among the listed phases, one built by analogy with a form of CeRuRhSi₂."]}, "run_times": {"relaxation_and_ground_state": ["The learned potential PET-OMat, first guess at the structure, which DFT may not use (5 atoms): 9 s on 4 vCPUs (Intel Xeon).", "r²SCAN single point, 10 runs (spin-polarised): from 10 s (5 atoms, 432 k-points, light settings) to 49 s (10 atoms, 216 k-points, light settings) on 4 vCPUs (Intel Xeon), summing to 3.6 min.", "r²SCAN single point, 4 runs (spin-polarised): from 15 s (10 atoms, 256 k-points, light settings) to 3.5 min (20 atoms, 432 k-points) on 16 vCPUs (Intel Xeon), summing to 5.2 min.", "r²SCAN relaxation (5 atoms, 512 k-points, spin-polarised, 6 steps): 17 s on 16 vCPUs (Intel Xeon).", "r²SCAN single point with band energies (5 atoms, 12×12×12 k-mesh, bands at 284 k-points, spin-polarised): 22 s on 16 vCPUs (Intel Xeon).", "r²SCAN single point with density of states (5 atoms, 243 k-points, 1,944-point k-mesh for the density of states, spin-polarised): 34 s on 4 vCPUs (Intel Xeon).", "r²SCAN+SOC single point with density of states (5 atoms, 243 k-points, 1,944-point k-mesh for the density of states): 26 s on 16 vCPUs (Intel Xeon).", "Together these used 2.0 vCPU-hours."]}}